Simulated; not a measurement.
{"formula": "ZnS", "space_group": "F-43m", "property": "relaxed structure and ground state", "method": {"name": "PBEsol", "program": "VASP 6.6.1", "in_general": "The crystal is relaxed with density functional theory in VASP, a plane-wave PAW code, using PBEsol, a GGA functional, with spin. DFT starts from a learned potential's guess (PET-MAD or PET-OMat) where that lies near the starting structure, and from the starting structure too where the guess goes far. A few collinear magnetic orders are tried wherever a moment survives, and the relaxation keeps the starting symmetry unless such an order lowers it. All this is at 0 K, for perfectly ordered crystals, without zero-point energy, spin–orbit coupling, a Hubbard U or long-range dispersion forces. VASP gives the energies, forces and stresses, and our own optimiser moves the atoms and the cell, with the stress corrected for the finite cutoff."}, "structure": {"cell": {"a": 5.357}, "sites": [["Zn", "4a", 0, 0, 0], ["S", "4c", 0.25, 0.25, 0.25]], "relaxed_in": "PBEsol", "starting_structure": "a measured one from the Crystallography Open Database", "before_relaxation": {"space_group": "F-43m", "cell": {"a": 5.409}, "sites": [["Zn", "4a", 0, 0, 0], ["S", "4c", 0.25, 0.25, 0.25]]}}, "values": {"volume_Å3_per_atom": 19.22, "density_g_per_cm3": 4.21, "formation_energy_eV_per_atom": -0.819, "band_gap_eV": 2.08, "least_direct_gap_eV": 2.08, "magnetic_order": "none"}, "measured": ["Measured at an unlisted temperature: a = 5.409 Å (Skinner, American Mineralogist 46, 1399, 1961; COD 9000107). The relaxed volume is 2.9% smaller."], "notes_on_the_results": {"notes": ["Relaxed ZnS: space group F-43m, 2 atoms in the primitive cell, 19.22 Å³ per atom, 4.21 g/cm³", "Neighbours: Zn has 4 S at 2.32 Å [ZnS₄ tetrahedron]. S has 4 Zn at 2.32 Å. The shortest Zn–Zn distance is 3.79 Å.", "Formation energy: −0.819 eV per atom, from hcp Zn (space group P6_3/mmc) and orthorhombic S₈ (space group Fddd).", "Magnetism: no moments survive from a start with parallel spins.", "Band gap (PBEsol): 2.08 eV, direct, at Γ."]}, "run_times": {"this_calculation": ["VASP, PBEsol single point, 2 runs (2 atoms): 5 s (5×5×5 k-mesh, spin-polarised, light settings) and 6 s (8×8×8 k-mesh) on 16 vCPUs (AMD EPYC).", "The learned potential PET-OMat, finite-difference Hessian to precondition DFT's relaxation (2 atoms): 7 s on 4 vCPUs (Intel Xeon).", "VASP, PBEsol relaxation (2 atoms, 5×5×5 k-mesh, 2 steps): 6 s on 16 vCPUs (AMD EPYC).", "VASP, PBEsol single point with band energies (2 atoms, 6×6×6 k-mesh, bands at 70 k-points): 10 s on 16 vCPUs (AMD EPYC).", "Together these used 7.7 vCPU-minutes."]}}